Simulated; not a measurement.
{"formula": "Ba3In2O6", "space_group": "I4/mmm", "property": "point defect", "of": {"defect": "Ni on In's site"}, "method": {"name": "r²SCAN supercell at one k-point, searched from several starting structures in PBEsol, corrected for its size, and set against HSE06's band edges", "program": "VASP 6.6.1, with our DFT code for the band edges and the permittivity, and pydefect 0.10.1 for the correction", "known_error": "Twenty-nine levels of Ti to Cu, nearly all in tetrahedral semiconductors, were 0.2 eV from measured ones on average, but both in gaps of over 3.5 eV were 0.8 too high; formation energies were 0.5 eV off for Schottky and Frenkel pairs, nearly all in halides, and a like calculation of neutral oxygen vacancies was 0.8 eV off."}, "notes": ["Charges from +3 to −3 were calculated, in a supercell of 99 atoms whose images lie 12.6 Å apart. There, at one mean-value k-point, away from Γ, VASP relaxed 33 defect structures with PBEsol, and then, with r²SCAN, the best at each charge that the defect held. A relaxation stops, often at its first step in the second functional, once it is predicted to gain under 4 meV more in the first or 8 meV in the second, and that gain is counted. One that runs out of steps may have up to 50 meV left. The size correction (after Kumagai and Oba) uses a static permittivity of 17 to 25 by axis.", "Only the nearest neighbours are listed, so longer bonds may be left out.", "The remaining notes are on the crystal's structure and ground state.", "The gap of an oxide of Zn, Cd, In or tetravalent Sn in r²SCAN is often half the real one."], "caution": "Some of these results are doubtful; see the notes after them.", "values": {"stable_charges": null, "transition_levels": null, "formation_energy_with_fermi_level_at_valence_band_top_eV": null, "formation_energy_with_fermi_level_in_mid_gap_eV": null}, "structure": {"cell": {"a": 4.203, "c": 21.653}, "sites": [["Ba", "2a", 0, 0, 0], ["Ba", "4e", 0, 0, 0.1831], ["In", "4e", 0, 0, 0.3977], ["O", "4e", 0, 0, 0.3016], ["O", "8g", 0, 0.5, 0.084]], "relaxed_in": "r²SCAN", "starting_structure": "a measured one from the Crystallography Open Database"}, "ground_state": {"method": "r²SCAN", "program": "our DFT code", "energy_above_hull_meV_per_atom": 0, "magnetic_order": "none"}, "notes_on_the_results": {"notes": ["The band edges are HSE06's, by our DFT code, 2.1 eV apart. Aligned by the mean electrostatic potential, HSE06's valence-band top lies 0.57 eV below r²SCAN's, and its conduction-band bottom 0.19 eV above r²SCAN's, whose gap is 1.33 eV with the supercell's settings. Unless it is said below, a deep level stays put while those edges move, so its depth changes by that edge's shift.", "The defect's levels aren't settled, since at a charge of −1 a run didn't finish or didn't settle.", "The study goes on without counting those runs of the defect, so none of the numbers below is settled. As the Fermi level rises through the gap, the defect's charge goes from +2 to +1, then 0. (+2/+1) lies 0.12 eV above the valence-band top and 1.98 eV below the conduction-band bottom. (+1/0) lies 0.85 eV above the valence-band top and 1.24 eV below the conduction-band bottom.", "At a charge of 0, with one unpaired electron and 72% of the atoms' spin on one Ni, it has 5 O at 1.95 to 2.02 Å, where In had 5 O at 2.08 to 2.14 Å. At a charge of +1, it has 5 O at 1.83 to 1.92 Å, where In had 5 O at 2.08 to 2.14 Å. At a charge of +2, with three unpaired electrons and 45% of the atoms' spin on one Ni, it has 5 O at 1.88 to 1.91 Å, where In had 5 O at 2.08 to 2.14 Å.", "Formation energy, not settled: 0.70 eV with the Fermi level in mid-gap (−0.27 eV at the valence-band top and 0.70 eV at the conduction-band bottom), under the conditions of growth that favour the defect most, with chemical potentials, counted from the elements at 0 K, of −1.19 eV for Ni and −2.69 eV for In, in equilibrium with solid BaO from the Materials Project, solid BaNiO₂ from the Materials Project and solid BaNiO₃ from the Materials Project. Where the energy is below zero, the defect would form until it had moved the Fermi level.", "At a charge of +1 the defect can capture an electron from the conduction-band bottom, which frees 1.24 eV. Its luminescence isn't settled, since its levels aren't, so these numbers are only for information. The atoms then move, by 2.1 amu^½ Å in mass-weighted distance, and give 0.83 eV to phonons, so the emission peaks at 0.42 eV. Of that relaxation, 0.30 eV is the correction for the cell's size, mostly for the ions' polarisation beyond it. The motion and its forces are only those within the cell. By the forces that set off that motion, the phonons' mean energy is 59 meV, and so the Huang–Rhys factor is 14. That makes the band 0.52 eV wide at half its height in the cold, and 0.58 eV at 300 K. The two states' parabolas cross 0.05 eV up, which is the classical barrier to capture without light. Any error in HSE06's gap passes into these energies.", "At a charge of −1 at least one starting structure didn't settle, or rearranged the whole cell, and is left out. Where Ni has a partly filled d or f shell, its levels are less sure, since r²SCAN misplaces such a shell. That near the valence-band top, and at so high a charge, (+2/+1) may not lie in the gap at all, given the error of the correction for the cell's size."]}, "run_times": {"this_property": ["Our DFT code, r²SCAN single point (11 atoms, 64 k-points): 6 s on 4 vCPUs (AMD EPYC).", "Our DFT code, HSE06 single point with band energies (11 atoms, 147 k-points, bands at 2 k-points): 84 s on 16 vCPUs (AMD EPYC).", "Our DFT code, r²SCAN single point with band energies (11 atoms, 147 k-points, bands at 4 k-points): 22 s on 4 vCPUs (Intel Xeon).", "Our DFT code, r²SCAN DFPT Γ-point phonons, permittivity and Born charges with their ground state (11 atoms, 100 k-points, further k-points of its own for the field's response): 35 s on 16 vCPUs (AMD EPYC).", "pydefect, finite-size charge corrections, 34 runs: 1 to 3 s each on 4 vCPUs, summing to 76 s.", "Its runs, timed or not, include those on the perfect crystal, and any on an element, but not those behind its hull of competing phases."]}}